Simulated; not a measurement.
{"formula": "LiCuZrS3", "space_group": "P2_1/m", "property": "electric field gradients and quadrupole couplings", "method": {"name": "r²SCAN", "program": "dft", "known_error": "In our tests on 74 crystals, 83 quadrupole couplings of various elements lay typically 10% from the measured ones, and within 25% four times in five, though small ones can be far off."}, "notes": ["The gradients are for atoms at rest. Vzz is the tensor's principal value of largest size. A coupling is the size of eQVzz/h, for the isotope's tabulated quadrupole moment Q (Stone, IAEA, INDC(NDS)-0833, 2021). A site's number counts its element's sites in the structure's order.", "The remaining notes are on the crystal's structure and ground state.", "r²SCAN puts Cu's and Ag's filled d levels too high, so such a compound's gap is typically 0.6 to 1.1 eV too narrow, and can close."], "caution": "Some of these results are doubtful; see the notes after them.", "structure": {"cell": {"a": 7.561, "b": 3.503, "c": 8.082, "beta": 102.99}, "sites": [["Li", "2e", 0.1395, 0.25, 0.1626], ["Cu", "2e", 0.5941, 0.25, 0.5902], ["Zr", "2e", 0.6873, 0.25, 0.2334], ["S", "2e", 0.1026, 0.25, 0.8506], ["S", "2e", 0.2551, 0.25, 0.507], ["S", "2e", 0.5741, 0.25, 0.8647]], "relaxed_in": "r²SCAN", "starting_structure": "a calculated one from the Alexandria database"}, "values": {"sites": {"Li": {"Vzz_1e21_V_per_m2": -0.078, "asymmetry": 0.13, "isotope": "7Li", "quadrupole_coupling_size_MHz": 0.075, "highest_NQR_line_MHz": 0.038}, "Cu": {"Vzz_1e21_V_per_m2": 1.75, "asymmetry": 0.99, "isotope": "63Cu", "quadrupole_coupling_size_MHz": 9.31, "highest_NQR_line_MHz": 5.35}, "Zr": {"Vzz_1e21_V_per_m2": -7.52, "asymmetry": 0.98, "isotope": "91Zr", "quadrupole_coupling_size_MHz": 32.0, "highest_NQR_line_MHz": 8.49}, "S1": {"Vzz_1e21_V_per_m2": -5.05, "asymmetry": 0.1, "isotope": "33S", "quadrupole_coupling_size_MHz": 8.48, "highest_NQR_line_MHz": 4.25}, "S2": {"Vzz_1e21_V_per_m2": -3.67, "asymmetry": 0.46, "isotope": "33S", "quadrupole_coupling_size_MHz": 6.16, "highest_NQR_line_MHz": 3.19}, "S3": {"Vzz_1e21_V_per_m2": 2.74, "asymmetry": 0.43, "isotope": "33S", "quadrupole_coupling_size_MHz": 4.6, "highest_NQR_line_MHz": 2.37}}}, "ground_state": {"method": "r²SCAN", "program": "dft", "energy_above_hull_meV_per_atom": 72, "magnetic_order": "none"}, "notes_on_the_results": {"notes": ["By Löwdin's projections, Cu's d orbitals hold 9.76 electrons, and dxy + dx²−y² − (dxz + dyz)/2 − dz² is −0.03, with z along the axis of Vzz. These counts move charge from anions to cations, so they compare only between sites with like neighbours, and to about 0.03 electron. A positive imbalance makes Vzz more positive, but uneven p orbitals, which aren't counted, often outweigh it.", "Where the asymmetry is near 1, Vzz's sign and axis say little.", "The remaining notes are on the crystal's structure and ground state.", "Started from a learned potential's guess instead, DFT relaxes the crystal into another form, with space group P2_1/m and 18.09 Å³ per atom, which is 4 meV per atom lower.", "The crystal lies 72 meV per atom above another structure of this formula, one from our own calculations in space group P2_1/m too but with its atoms arranged differently."]}, "run_times": {"this_property": ["r²SCAN single point with electric field gradients (12 atoms, 180 k-points): 20 s on 4 vCPUs (Intel Xeon).", "r²SCAN single point (12 atoms, 180 k-points): 38 s on 4 vCPUs (Intel Xeon).", "Together these used 3.9 vCPU-minutes."]}}